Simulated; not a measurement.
{"title": "Diffusion of Ti through RuAl, by Ru vacancies", "series": ["Guests in RuAl, on the Ru site", "Ti in intermetallic compounds, on a host atom's site"], "method": "Plane-wave PAW DFT in our DFT code, in a neutral periodic cell of the ideal crystal, of fixed size, at 0 K, with no zero-point energy or spin–orbit coupling. The learned potential PET-MAD-S 1.6 proposed starting structures, and gives none of the values. r²SCAN relaxed them with quicker settings: a 2×2×2 k-mesh, a smearing of 0.2 eV, coarser grids, larger cores for a host's late metals, and plane waves that fade out around 390 eV. r²SCAN's energies are single points at those structures, on a 5×5×5 mesh (interpolated from a coarser one) with that cutoff at 450 eV and a search for lower electronic and magnetic states, and are extrapolated from a smearing of 0.1 eV to none. PBEsol, RPBE and optB86b-vdW gave single points on the coarse mesh, with spin only where r²SCAN has moments and with those structures stretched to each one's own lattice, and take r²SCAN's correction for the mesh.", "search": "The potential found 8 forms and tried 52 paths between them. r²SCAN then made 8 relaxations, screened the saddles that could matter by single points, and made 6 climbing-image elastic bands, from bent starts. No saddle's vibrations were calculated. The search allows one vacancy, within 5.4 Å of the guest, and at most one host atom on a wrong site, so it leaves out clusters of vacancies. This is diffusion through the perfect lattice, while in a real film grain boundaries are often much faster.", "definitions": "The migration barrier is the highest saddle of the lowest path found on which the guest can travel without end, over the defect's lowest form. The pair has to travel as a whole, so the vacancy must also get round the guest, or leave it and come back. A binding energy is positive where the two attract. The activation energies are the highest saddle over the lone guest on its site, with and without the cost of making the vacancy, and hold at low temperature while few guests are paired. But where a vacancy costs less than the binding energy, most guests on these sites are paired in equilibrium, so the one with equilibrium vacancies counts from the pair, and equals the migration barrier. Clusters aren't allowed for. A guest that prefers another sort of site has to pay that difference too. A removed host atom goes to a reservoir at either of two limits. Each is where the host meets that pure element (hexagonal close-packed Ru; face-centred cubic Al) or, if that comes first, where the other element's vacancies cost nothing. Each method has its own limits, which are named as in r²SCAN. These are outer bounds, which ignore antisites, the host's other compounds and any that the guest would form. A relaxation volume is by how much the defect would swell a free crystal, and directions are on the conventional cell's three axes.", "known_errors": "Against measurements, the main method's activation energies with equilibrium vacancies, taken at a pure element's chemical potential or midway between the two and not at these records' narrower limits, were 51% off on average (2.25 eV, and at worst 101% too high, for Mo in MoSi₂) for 10 cases in TiC, ZrC, NbC, NiAl, MoSi₂, TiSi₂, CoSi₂ and TiN, and 9 were too high. That misses our mark for the values. The other functionals erred alike. The cell's size and the search's limits explain a part. The rest, which wasn't tested, is probably that real samples are off stoichiometry, and diffuse by clusters of defects or along boundaries. So diffusion in a real film may be many decades faster. The barrier wasn't checked apart from the other terms. In tests, a final mesh 1.6 times as dense moved 9 barriers by 0.01 eV on average (0.4% of their size, and 0.03 eV at most), and 21 vacancies' formation energies by 0.03 eV on average (1.4% of their size, and 0.13 eV at most). Cells of twice the size moved 14 barriers by 0.09 eV on average (3.0% of their size, and 0.39 eV at most), and 12 vacancies' formation energies by 0.07 eV on average (2.3% of their size, and 0.29 eV at most). VASP in our DFT code's place moved 7 barriers by 0.01 eV on average (0.3% of their size, and 0.02 eV at most), and 4 vacancies' formation energies by 0.01 eV on average (0.3% of their size, and 0.02 eV at most). The search can miss a lower path or form. Of 53 routes that a test searched again, twice as hard and with other potentials, 4 ended with a saddle or a resting form over 0.1 eV lower, and 2 with one that much higher, by up to 23% of the barrier. Binding energies are less sure in proportion. The denser mesh moved 7 of them by 0.03 eV on average (9% of their size, and 0.06 eV at most), and the larger cells moved 10 by 0.04 eV (10%, and 0.14 eV at most).", "doubts": ["Some of these results are doubtful; see the notes after them."], "host": {"name": "RuAl", "structure": "CsCl type", "space_group": "Pm-3m (221)", "r²SCAN lattice constants, Å": [2.983, 2.983, 2.983], "r²SCAN bulk modulus, GPa": 220, "supercell": "108 sites, at least 12.66 Å from their images", "formation energy, eV per atom": {"r²SCAN": -0.71, "PBEsol": -0.63, "RPBE": -0.63, "optB86b-vdW": -0.63}, "r²SCAN mean Bader charges, e": {"Ru": -2.12, "Al": 2.12}, "r²SCAN chemical potentials, in eV from the pure elements'": {"Ru-rich": {"Ru": 0.0, "Al": -1.42}, "Al-rich": {"Ru": -1.42, "Al": 0.0}}}, "values": {"migration barrier, eV": {"PBEsol": 2.6, "RPBE": 2.36, "optB86b-vdW": 2.42}, "vacancy's formation energy, eV": {"against pure Ru": {"r²SCAN": 1.78, "PBEsol": 1.76, "RPBE": 1.62, "optB86b-vdW": 1.69}, "Ru-rich": {"r²SCAN": 1.78, "PBEsol": 1.76, "RPBE": 1.62, "optB86b-vdW": 1.69}, "Al-rich": {"r²SCAN": 0.35, "PBEsol": 0.51, "RPBE": 0.35, "optB86b-vdW": 0.44}}, "activation energy with equilibrium vacancies, eV": {"Ru-rich": {"PBEsol": 3.83, "RPBE": 3.52, "optB86b-vdW": 3.63}, "Al-rich": {"PBEsol": 2.6, "RPBE": 2.36, "optB86b-vdW": 2.42}}, "r²SCAN binding energy of a pair 5.17 Å apart, partly with the quicker settings, eV": -0.03, "the path's highest hop that moves the guest": {"in which": "an atom of Al moves 2.55 Å and the guest moves 2.53 Å", "its top over the lowest pair, eV": {"r²SCAN": 1.99, "PBEsol": 1.8, "RPBE": 1.69, "optB86b-vdW": 1.75}}, "directions": "That barrier is for travel in all three dimensions."}, "rates": {"about": "Each is log₁₀ of a rate in s⁻¹, as ν exp(−E/kT) with that functional's energy. ν is 3.6 THz, the frequency in a sine-shaped well of the limiting hop's r²SCAN height, length and mass. That leaves out the entropy and the number of equivalent hops, which can add two or more decades, and an error of 0.1 eV is 0.75 decades at 400 °C.", "one pair's passages over the highest saddle": {"100 °C": {"r²SCAN": -20.8, "PBEsol": -22.5, "RPBE": -19.3, "optB86b-vdW": -20.1}, "400 °C": {"r²SCAN": -5.9, "PBEsol": -6.9, "RPBE": -5.1, "optB86b-vdW": -5.5}, "800 °C": {"r²SCAN": 1.0, "PBEsol": 0.4, "RPBE": 1.5, "optB86b-vdW": 1.2}}}, "the lowest form, in r²SCAN": {"form": "The guest is on a site of Al, 0.12 Å from its centre. Empty or shared site: Ru (2.6 Å from the guest). An atom of Al (2.8 Å from the guest) stands on a site of Ru.", "guest's nearest atoms' distances, Å": {"Ru": [2.48, 2.56, 2.56, 2.56, 2.58, 2.58], "Al": [2.83, 2.92, 2.92, 2.93, 3.11, 3.11, 3.15]}, "guest's Bader charge, e": 1.41, "guest's Bader volume, Å³": 9.6, "guest's moment, μB": 0.0, "relaxation volume, Å³": 4.2, "atoms around the guest (x y z from it, Å)": "Ru 1.43 1.43 -1.43; Ru 1.43 1.43 1.57; Ru 1.42 -1.57 -1.44; Ru -1.57 1.42 -1.44; Ru 1.31 -1.57 1.57; Ru -1.57 1.32 1.57; Al -1.58 -1.58 1.74; Al 2.91 -0.08 0.09; Al -0.08 2.91 0.09; Al -0.06 -0.06 -2.93; Al -0.01 -3.11 0.02; Al -3.11 0.00 0.02; Al 0.02 0.02 3.15"}, "the highest saddle, in r²SCAN": {"on a hop in which": "an atom of Ru moves 2.98 Å", "that atom's nearest atoms' distances, Å": {"Ti": [2.35], "Al": [2.38, 2.38, 2.39]}, "guest's nearest atoms' distances, Å": {"Ru": [2.35, 2.45, 2.45, 2.51, 2.55, 2.56], "Al": [2.77, 2.83, 2.94, 2.98]}, "guest's Bader charge, e": 1.32, "guest's Bader volume, Å³": 9.0, "guest's moment, μB": 0.0, "relaxation volume, Å³": 7.8, "atoms around the guest (x y z from it, Å)": "Ru 1.64 0.10 1.68; Ru -1.41 -1.49 -1.33; Ru -1.42 1.56 -1.25; Ru 1.60 -1.44 -1.29; Ru 1.61 1.50 -1.29; Ru -1.38 -1.34 1.69; Al -1.54 1.55 1.71; Al 0.09 0.04 -2.83; Al 0.10 -2.93 0.20; Al -2.97 -0.05 0.10; Al 0.18 3.04 0.13; Al 3.30 0.03 -0.03; Al -0.03 -0.01 3.38"}, "path": {"about": "Energies here are r²SCAN's with the quicker settings, over form A, which is the lowest with the final ones. These hops can be repeated without end, and each round advances the guest by 2.11 Å along [1 -1 0] on average.", "forms": {"A": {"energy, eV": 0.0, "form": "The guest is on a site of Al, 0.12 Å from its centre. Empty or shared site: Ru (2.6 Å from the guest). An atom of Al (2.8 Å from the guest) stands on a site of Ru."}, "B": {"energy, eV": 0.03, "form": "The guest is on a site of Al, 0.12 Å from its centre. Empty or shared site: Ru (2.5 Å from the guest). An atom of Al (2.7 Å from the guest) stands on a site of Ru."}, "C": {"energy, eV": 0.61, "form": "The guest is on a site of Ru, 0.02 Å from its centre. Empty site: Ru (4.2 Å from the guest)."}}, "hops": [{"from": "A", "to": "B", "in which": "an atom of Ru moves 2.98 Å", "top, eV": 2.37}, {"from": "B", "to": "C", "in which": "an atom of Al moves 2.55 Å and the guest moves 2.53 Å", "top, eV": 1.99}, {"from": "C", "to": "B", "in which": "an atom of Al moves 2.55 Å and the guest moves 2.53 Å", "top, eV": 1.99}, {"from": "B", "to": "B", "in which": "an atom of Al moves 2.51 Å and an atom of Al moves 2.51 Å", "top, eV": 1.66}, {"from": "B", "to": "A", "in which": "an atom of Ru moves 2.98 Å", "top, eV": 2.37}]}, "notes_on_the_results": {"doubts": ["A host atom's hop limits the path, and atoms can take wrong sites well under its top. Cycles with two host atoms on wrong sites weren't tried, so the barrier is an upper bound.", "The host's atoms are arranged otherwise in the lowest pair than round the lone vacancy. The other methods take r²SCAN's choice for each, which may itself make their binding energies differ."]}, "run_times": ["r²SCAN relaxation of the perfect supercell, in our DFT code (108 atoms): 33 s on 16 vCPUs (AMD EPYC).", "r²SCAN single points at the full cutoff, on the fine mesh with a search for lower electronic states, and on the coarse mesh, in our DFT code, 7 runs (107 to 108 atoms): 848 to 2,201 s each on 16 vCPUs (AMD EPYC).", "single points in PBEsol, RPBE, optB86b-vdW, in our DFT code, 4 runs (107 to 108 atoms): 70 to 534 s each on 8 vCPUs (AMD EPYC, Intel Xeon).", "relaxations of a reference crystal or molecule in each functional, in our DFT code, 8 runs (2 to 4 atoms): 5 to 14 s each on 8 vCPUs (AMD EPYC).", "a search for forms and paths with the learned potential PET-MAD-S 1.6, which only proposes structures (107 atoms): 625 s on 8 vCPUs (AMD EPYC).", "a stretch of the search for the lowest path, which is many r²SCAN relaxations and elastic bands, in our DFT code (107 atoms): 2,232 s on 16 vCPUs (Intel Xeon).", "a search for single sites' forms with the learned potential PET-MAD-S 1.6, which only proposes structures, 2 runs (107 to 108 atoms): 63 to 161 s each on 4 vCPUs (AMD EPYC).", "r²SCAN relaxations of one site, in our DFT code, 2 runs (107 to 108 atoms): 70 to 160 s each on 8 vCPUs (AMD EPYC)."]}